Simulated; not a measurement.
{"formula": "La2Ru3Ge5", "space_group": "Ibam", "property": "plasma frequency and Fermi velocity", "method": {"name": "r²SCAN", "program": "The DFT code and BoltzTraP2 26.3.1", "known_error": "In our tests on 28 metals, its plasma frequencies missed the measured ones by 13% in the median and were mostly too high, most of all in the magnets Fe and FeSn, at 1.7 and 2.6 times the measured."}, "notes": ["BoltzTraP2 interpolated the bands from 13200 irreducible k-points. The sums over the Fermi surface are at 300 K, without spin–orbit coupling. The plasma frequency is Drude's, unscreened. All electrons are taken to have one mean free path λ, which isn't calculated. Correlations that make electrons heavier are left out."], "caution": "Some of these results are doubtful; see the notes after them.", "structure": {"cell": {"a": 10.03, "b": 12.557, "c": 5.929}, "sites": [["La", "8j", 0.2308, 0.3643, 0], ["Ru", "4a", 0, 0, 0.25], ["Ru", "8j", 0.0946, 0.6451, 0], ["Ge", "4b", 0.5, 0, 0.25], ["Ge", "8g", 0, 0.2117, 0.25], ["Ge", "8j", 0.1669, 0.0925, 0]], "relaxed_in": "r²SCAN", "starting_structure": "a calculated one from the Materials Project"}, "values": {"plasma_frequency_eV": 1.49, "rms_fermi_velocity_1e5_m_per_s": 3.19, "resistivity_times_mean_free_path_1e-16_ohm_m2": 77.8, "lowest_plasma_frequency_eV": 1.01, "highest_plasma_frequency_eV": 1.89, "resistivity_times_mean_free_path_along_best_axis_1e-16_ohm_m2": 54.4, "resistivity_times_mean_free_path_along_worst_axis_1e-16_ohm_m2": 134}, "ground_state": {"method": "r²SCAN", "program": "dft", "energy_above_hull_meV_per_atom": 14, "magnetic_order": "none"}, "notes_on_the_results": {"notes": ["The plasma frequency is 1.89 eV along c, 1.43 along a and 1.01 along b, with a root mean square of 1.49.", "The resistivity times λ is 54.4 × 10⁻¹⁶ Ω m² along c, 78.6 along a and 134 along b, with a harmonic mean of 77.8.", "In this method it has few carriers, whose number rests on a slight overlap of the bands, so these figures are only rough.", "The remaining notes are on the crystal's structure and ground state.", "Learned potentials relaxed some other structures of this formula and put them higher, and DFT didn't calculate them, so one may still be lower."]}, "run_times": {"this_property": ["r²SCAN single point with band energies, 34 runs (20 atoms, 144 k-points): from 22 s (bands at 51 k-points) to 2.6 min (bands at 943 k-points) on 16 vCPUs (AMD EPYC), summing to 58 min.", "BoltzTraP2, band interpolation and Boltzmann transport, 5 runs (20 atoms): from 3 s (7 bands, 51 irreducible k-points) to 20 s (8 bands, 1,976 irreducible k-points) on 4 vCPUs (AMD EPYC), summing to 34 s.", "BoltzTraP2, band interpolation and Boltzmann transport, 2 runs (20 atoms, 8 bands): 2.0 min (6,141 irreducible k-points) and 9.3 min (13,200 irreducible k-points) on 32 vCPUs.", "Together these used 22 vCPU-hours."]}}